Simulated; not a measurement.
{"formula": "HfPd2", "space_group": "I4/mmm", "property": "orbital make-up of the electronic states", "method": {"name": "r²SCAN, with Löwdin's projections of the states", "program": "our DFT code", "known_error": "In our tests on 61 crystals, our DFT code and VASP agreed within 0.05 eV on a centre and 1 point on a share nine times in ten, but another choice of orbitals often changes a share by 10 to 60% of itself, and typically moves a centre by 0.1 eV, or by 0.3 for an early metal's d and 0.7 for a metal's p."}, "notes": ["Our DFT code projects the states on free atoms' orbitals, made orthogonal by Löwdin's method, and our own script averages over energy, so counts and shares are approximate.", "A shell's centre is the mean energy of the middle 80% of its filled states, over all its element's atoms, and its marks are the means around their 10% and 90% points. Its count includes its share of the bonds, so a formally empty shell has one too.", "Energies are from the Fermi level, and states are counted down to −12 eV, or −17 for Hf 5d. A shell may have gaps between its marks, so its centre is a mean and needn't be a level. Weight in a distant band can pull a mark far out, and the centre too.", "Densities of states are of both spins, and are converged to about 5%, except beside narrow peaks and in dips. Those at the Fermi level are averaged over about 0.1 eV, so beside a steep edge they take in its tail.", "The rest of the states lies in shells that aren't named, such as most elements' outer s, or in no orbital, as between the atoms. Most metals' empty p shells aren't projected on, so their neighbours' counts and shares take in part of that weight.", "These states are calculated without spin–orbit coupling, which would split Hf 5d."], "structure": {"cell": {"a": 3.405, "c": 8.713}, "sites": [["Hf", "2a", 0, 0, 0], ["Pd", "4e", 0, 0, 0.3387]], "relaxed_in": "r²SCAN", "starting_structure": "a calculated one from the Materials Project"}, "values": {"filled_shells": {"Hf 5d": {"electrons_per_atom": 2.8, "centre_eV": -2.64, "lower_mark_eV": -4.8, "upper_mark_eV": -0.3}, "Pd 4d": {"electrons_per_atom": 9.2, "centre_eV": -3.16, "lower_mark_eV": -4.7, "upper_mark_eV": -1.5}}, "states_at_the_fermi_level_per_eV_per_atom": 0.58, "mean_states_per_eV_per_atom_in_ranges_from_the_fermi_level": {"−1.5 to 0 eV": 0.72, "−0.3 to 0 eV": 0.65, "0 to 0.3 eV": 0.45, "0 to 1.5 eV": 0.34}, "shares_at_the_fermi_level_percent": {"Hf 5d": 53, "Pd 4d": 17, "the rest": 29}, "states_at_the_fermi_level_per_eV_per_atom_of_its_element": {"Hf 5d": 0.94, "Pd 4d": 0.15}}, "ground_state": {"method": "r²SCAN", "program": "our DFT code", "energy_above_hull_meV_per_atom": 9, "magnetic_order": "none"}, "notes_on_the_results": {"notes": ["Within 1.5 eV of the Fermi level the density of states, per eV and atom and averaged over about 0.1 eV, is highest (1.21) at −1.40 eV. Within 1.5 eV of the Fermi level it is lowest (0.28) at +0.50 eV."]}, "run_times": {"this_property": ["Our DFT code, r²SCAN single point with density of states (3 atoms, 11×11×11 k-mesh, 21×21×21 k-mesh for the density of states): 25 s on 4 vCPUs (AMD EPYC)."]}}